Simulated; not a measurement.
{"formula": "CeTe2", "space_group": "Immm", "property": "relaxed structure and formation energy", "method": {"name": "r²SCAN+rVV10", "program": "dft", "known_error": "On compounds with a large volume per atom in our tests, it missed measured formation enthalpies by 0.06 eV per atom and volumes by 1.7% on average. Its competing phases and elements may have used any of our builds. Put on one zero, their energies agreed within 0.13 meV per atom in nine of ten, but about one magnetic run in fifty ended in another state."}, "notes": ["A learned potential took the relaxation's first steps, and DFT finished it. No distortion of lower symmetry was looked for, except any that an order of spins or orbitals brings, so the crystal may be unstable against one.", "The values with spin–orbit coupling rest on a further run, with no atom moved and the spins started along c. All the others leave it out.", "The hull is built from a list of measured and predicted phases of these elements, in the same method. Most of those were relaxed by a learned potential and then loosely by DFT, which in a few left the potential's cell as it was.", "The states at the Fermi level are averaged over about 0.1 eV.", "A label such as Te1 counts that element's sites, in the structure's order.", "The formation energy is relative to fcc Ce and trigonal Te.", "r²SCAN leaves the 4f electron of trivalent Ce at the Fermi level, which can make an insulator a metal. A partly filled 4f shell has several states in r²SCAN, and a calculation can end in one that is up to 0.1 eV per atom above the lowest.", "r²SCAN+rVV10 can give a metal moments that are too large, or that the real one lacks, and can choose the wrong order.", "The moment on Ce is the spin alone, without the orbital moment, which opposes the spin and is usually larger."], "caution": "Some of these results are doubtful; see the notes after them.", "values": {"formation_energy_eV_per_atom": -1.475, "energy_above_hull_meV_per_atom": 40, "cohesive_energy_eV_per_atom": 4.59, "band_gap_eV": 0.0, "states_at_fermi_level_per_eV_per_atom": 0.98, "unenhanced_sommerfeld_coefficient_mJ_per_K2_per_mol_of_atoms": 2.32, "density_g_per_cm3": 6.77, "volume_Å3_per_atom": 32.31, "magnetic_order": "antiferromagnetic", "kind_of_order_is_decided_in_this_method": false, "net_moment_μB_per_formula_unit": 0.0, "formation_energy_with_spin_orbit_eV_per_atom": -1.474, "band_gap_with_spin_orbit_eV": 0.0, "states_at_fermi_level_with_spin_orbit_per_eV_per_atom": 0.96, "dimensions_of_bonding": 3, "is_polar": false, "nearest_neighbours_Å": {"Te–Te": 3.03, "Ce–Te": 3.12}, "neighbours": {"Ce": "8 Te (2 at 3.12, 2 at 3.21 and 4 at 3.35 Å)", "Te1": "2 Te at 3.03 and 3.10 Å and 4 Ce at 3.35 Å", "Te2": "4 Ce (2 at 3.12 and 2 at 3.21 Å)"}, "lowest_mixture_of_other_formulas": [{"formula": "Ce10Te19", "space_group": "P4_2/n", "share_of_atoms": 0.879, "formation_energy_eV_per_atom": -1.563, "structure_is_from": "the Materials Project"}, {"formula": "CeTe3", "space_group": "Cmcm", "share_of_atoms": 0.121, "formation_energy_eV_per_atom": -1.173, "structure_is_from": "the Materials Project"}], "energy_above_that_mixture_meV_per_atom": 40}, "structure": {"cell": {"a": 4.378, "b": 6.129, "c": 14.447}, "sites": [["Ce", "4i", 0, 0, 0.3597], ["Te", "4g", 0, 0.2525, 0], ["Te", "4j", 0.5, 0, 0.2054]], "relaxed_in": "r²SCAN+rVV10", "before_relaxation": {"source": "a guess, made by putting other elements into another crystal's structure, and relaxing or resizing it with learned potentials", "space_group": "Immm", "cell": {"a": 4.413, "b": 6.124, "c": 14.615}, "sites": [["Ce", "4i", 0, 0, 0.3594], ["Te", "4g", 0, 0.2541, 0], ["Te", "4j", 0.5, 0, 0.2063]]}}, "notes_on_the_results": {"notes": ["Through its 8 Te, Ce shares faces with 3 Ce, edges with 6 Ce, and corners with 2 Ce.", "Another structure of this formula, one from the Materials Project in space group P4/nmm, lies 36 meV per atom below the crystal. That structure has a formation energy of −1.511 eV per atom and 30.9 Å³ per atom, and is listed with 6 atoms in its primitive cell. On its own mesh of k-points, that structure's gap is zero in r²SCAN+rVV10 (a full calculation may find another magnetic order, and a gap that differs by about 1 eV). The Materials Project or the COD lists a sample in that space group.", "The relaxed crystal is itself among the listed phases, one built by analogy with a form of UTe₂.", "The magnetic order is undecided, since the lowest states are too close to rank with confidence."]}, "run_times": {"relaxation_and_ground_state": ["The learned potential PET-MAD, first guess at the structure, which DFT may not use (6 atoms): 12 s on 4 vCPUs (AMD EPYC).", "r²SCAN+rVV10 single point, 4 runs (6 atoms, spin-polarised): from 74 s to 79 s (both of those: 240 k-points, light settings) on 4 vCPUs (Intel Xeon), summing to 5.1 min.", "r²SCAN+rVV10 single point, 6 runs (spin-polarised): from 28 s (6 atoms, 480 k-points) to 65 s (12 atoms, 144 k-points, light settings) on 16 vCPUs, summing to 4.7 min.", "r²SCAN+rVV10 relaxation (6 atoms, 200 k-points, spin-polarised, 5 steps): 1.8 min on 16 vCPUs (Intel Xeon).", "r²SCAN+rVV10 single point (6 atoms, 240 k-points, light settings): 8 s on 4 vCPUs (Intel Xeon).", "r²SCAN+rVV10 single point, 9 runs (12 atoms, spin-polarised): from 9 s (120 k-points, light settings) to 67 s (240 k-points) on 16 vCPUs, summing to 4.1 min.", "r²SCAN+rVV10 relaxation, 4 runs (12 atoms, spin-polarised): from 39 s (120 k-points, 5 steps) to 1.8 min (240 k-points, 5 steps) on 16 vCPUs, summing to 4.3 min.", "r²SCAN+rVV10 single point with band energies (12 atoms, 240 k-points, bands at 164 k-points, spin-polarised): 94 s on 16 vCPUs (Intel Xeon).", "r²SCAN+rVV10 single point with density of states (12 atoms, 50 k-points, 400-point k-mesh for the density of states, spin-polarised): 60 s on 16 vCPUs (Intel Xeon).", "r²SCAN+rVV10+SOC single point with density of states (12 atoms, 50 k-points, 400-point k-mesh for the density of states): 2.3 min on 16 vCPUs (Intel Xeon).", "Together these used 5.6 vCPU-hours."]}}